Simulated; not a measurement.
{"formula": "Y2Rh6B", "space_group": "Fm-3m", "property": "relaxed structure and formation energy", "method": {"name": "r²SCAN", "program": "dft", "known_error": "On alloys and other crystals with few anions or none in our tests, it missed measured formation enthalpies by 0.05 eV per atom and volumes by 1.5% on average. Its competing phases and elements may have used any of our builds. Put on one zero, their energies agreed within 0.13 meV per atom in nine of ten, but about one magnetic run in fifty ended in another state."}, "notes": ["A learned potential took the relaxation's first steps, and DFT finished it. No distortion of lower symmetry was looked for, except any that an order of spins or orbitals brings, so the crystal may be unstable against one.", "The hull is built from a list of measured and predicted phases of these elements, in the same method. Most of those were relaxed by a learned potential and then loosely by DFT, which in a few left the potential's cell as it was.", "In our tests the cohesive energies of 22 transition metals missed by 0.4 eV per atom on average, and a compound carries its elements' errors in proportion.", "The states at the Fermi level are averaged over about 0.1 eV.", "The formation energy is relative to hcp Y (ferromagnetic in r²SCAN, unlike the real metal; the moments lower that metal by about 40 meV per Y atom), fcc Rh and α-rhombohedral B.", "Our list of phases has no other structure of this formula, so none was compared."], "structure": {"cell": {"a": 8.166}, "sites": [["Y", "8c", 0.25, 0.25, 0.25], ["Rh", "24e", 0.2575, 0, 0], ["B", "4a", 0, 0, 0]], "relaxed_in": "r²SCAN", "before_relaxation": {"source": "a calculated one from the Open Quantum Materials Database", "space_group": "Fm-3m", "cell": {"a": 8.235}, "sites": [["Y", "8c", 0.25, 0.25, 0.25], ["Rh", "24e", 0.2575, 0, 0], ["B", "4a", 0, 0, 0]]}}, "values": {"formation_energy_eV_per_atom": -0.753, "energy_above_hull_meV_per_atom": 0, "cohesive_energy_eV_per_atom": 5.98, "band_gap_eV": 0.0, "states_at_fermi_level_per_eV_per_atom": 0.65, "unenhanced_sommerfeld_coefficient_mJ_per_K2_per_mol_of_atoms": 1.52, "density_g_per_cm3": 9.83, "volume_Å3_per_atom": 15.13, "magnetic_order": "none", "dimensions_of_bonding": 3, "is_polar": false, "nearest_neighbours_Å": {"Rh–B": 2.1, "Y–Rh": 2.89}, "neighbours": {"Y": "12 Rh at 2.89 Å [cuboctahedron]", "Rh": "1 B at 2.10 Å, 8 Rh (4 at 2.80 and 4 at 2.97 Å) and 4 Y at 2.89 Å", "B": "6 Rh at 2.10 Å [BRh₆ octahedron]"}, "lowest_mixture_of_other_formulas": [{"formula": "YRh3B", "space_group": "Pm-3m", "share_of_atoms": 0.556, "formation_energy_eV_per_atom": -0.828, "structure_is_from": "the Materials Project"}, {"formula": "YRh3", "space_group": "P6_3/mmc", "share_of_atoms": 0.444, "formation_energy_eV_per_atom": -0.598, "structure_is_from": "the Materials Project"}], "energy_above_that_mixture_meV_per_atom": -27}, "notes_on_the_results": {"notes": ["The relaxed crystal is itself among the listed phases, one from OQMD.", "No lower state came from starting with parallel or opposed spins. The first, coarse run had moments, which died in the relaxation."]}, "run_times": {"relaxation_and_ground_state": ["The learned potential PET-MAD, first guess at the structure, which DFT may not use (9 atoms): 11 s on 4 vCPUs (Intel Xeon).", "r²SCAN single point, 11 runs: from 5 s (9 atoms, 6×6×6 k-mesh, light settings) to 26 s (18 atoms, 108 k-points, spin-polarised, light settings) on 4 vCPUs (AMD EPYC), summing to 2.4 min.", "r²SCAN relaxation, 2 runs (9 atoms, 7×7×7 k-mesh, spin-polarised, 5 steps): 8 to 10 s each on 16 vCPUs (AMD EPYC).", "r²SCAN single point with band energies (9 atoms, 7×7×7 k-mesh, bands at 72 k-points): 10 s on 4 vCPUs (AMD EPYC).", "Together these used 16 vCPU-minutes."]}}